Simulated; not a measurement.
{"formula": "VPd6Au5", "space_group": "Cmmm", "property": "relaxed structure and formation energy", "method": {"name": "r²SCAN", "program": "dft", "known_error": "On magnetic metals in our tests, it missed measured formation enthalpies by 0.08 eV per atom and volumes by 2% on average. Its competing phases and elements may have used any of our builds. Put on one zero, their energies agreed within 0.13 meV per atom in nine of ten, but about one magnetic run in fifty ended in another state."}, "notes": ["A learned potential took the relaxation's first steps, and DFT finished it. No distortion of lower symmetry was looked for, except any that an order of spins or orbitals brings, so the crystal may be unstable against one.", "The values with spin–orbit coupling rest on a further run, with no atom moved and the spins started along c. All the others leave it out.", "The hull is built from a list of measured and predicted phases of these elements, in the same method. Most of those were relaxed by a learned potential and then loosely by DFT, which in a few left the potential's cell as it was.", "In our tests the cohesive energies of 22 transition metals missed by 0.4 eV per atom on average, and a compound carries its elements' errors in proportion.", "The states at the Fermi level are averaged over about 0.1 eV.", "A label such as Pd1 counts that element's sites, in the structure's order.", "The formation energy is relative to bcc V, fcc Pd (ferromagnetic in r²SCAN, unlike the real metal; the moments lower that metal by about 10 meV per Pd atom) and fcc Au.", "r²SCAN can give a metal moments that are too large, or that the real one lacks, and can choose the wrong order."], "caution": "Some of these results are doubtful; see the notes after them.", "structure": {"cell": {"a": 4.024, "b": 12.168, "c": 7.787}, "sites": [["V", "2a", 0, 0, 0], ["Pd", "4l", 0, 0.5, 0.2383], ["Pd", "8n", 0, 0.1646, 0.2451], ["Au", "2d", 0, 0, 0.5], ["Au", "4i", 0, 0.3362, 0], ["Au", "4j", 0, 0.3346, 0.5]], "relaxed_in": "r²SCAN", "before_relaxation": {"source": "a calculated one from the Alexandria database", "space_group": "Cmmm", "cell": {"a": 4.062, "b": 12.187, "c": 7.879}, "sites": [["V", "2a", 0, 0, 0], ["Pd", "4l", 0, 0.5, 0.2362], ["Pd", "8n", 0, 0.1623, 0.2427], ["Au", "2d", 0, 0, 0.5], ["Au", "4i", 0, 0.3358, 0], ["Au", "4j", 0, 0.3337, 0.5]]}}, "values": {"formation_energy_eV_per_atom": -0.174, "energy_above_hull_meV_per_atom": 0, "cohesive_energy_eV_per_atom": 4.04, "band_gap_eV": 0.0, "states_at_fermi_level_per_eV_per_atom": 0.46, "unenhanced_sommerfeld_coefficient_mJ_per_K2_per_mol_of_atoms": 1.09, "density_g_per_cm3": 14.58, "volume_Å3_per_atom": 15.89, "magnetic_order": "antiferromagnetic", "kind_of_order_is_decided_in_this_method": true, "net_moment_μB_per_formula_unit": 0.0, "formation_energy_with_spin_orbit_eV_per_atom": -0.182, "band_gap_with_spin_orbit_eV": 0.0, "states_at_fermi_level_with_spin_orbit_per_eV_per_atom": 0.47, "dimensions_of_bonding": 3, "is_polar": false, "nearest_neighbours_Å": {"Pd–Au": 2.72, "V–Pd": 2.74}, "neighbours": {"V": "8 Pd (4 at 2.74 and 4 at 2.77 Å) and 4 Au at 2.83 Å [cuboctahedron]", "Pd1": "6 Au (2 at 2.72 and 4 at 2.86 Å), 2 V at 2.74 Å and 4 Pd at 2.84 Å [cuboctahedron]", "Pd2": "1 V at 2.77 Å, 7 Au at 2.77 to 2.87 Å and 4 Pd (2 at 2.84 and 2 at 2.89 Å) [cuboctahedron]", "Au1": "8 Pd (4 at 2.82 and 4 at 2.86 Å) and 4 Au at 2.85 Å [cuboctahedron]", "Au2": "8 Pd (2 at 2.72, 4 at 2.77 and 2 at 2.83 Å), 2 V at 2.83 Å and 2 Au at 2.91 Å [cuboctahedron]", "Au3": "8 Pd (4 at 2.83, 2 at 2.86 and 2 at 2.87 Å) and 4 Au (2 at 2.85 and 2 at 2.88 Å) [cuboctahedron]"}, "lowest_mixture_of_other_formulas": [{"formula": "VPd5Au2", "space_group": "I4/mmm", "share_of_atoms": 0.625, "formation_energy_eV_per_atom": -0.201, "structure_is_by_analogy": true}, {"formula": "Pd3Au8", "space_group": "C2/m", "share_of_atoms": 0.344, "formation_energy_eV_per_atom": -0.099, "structure_is_from": "Alexandria"}, {"formula": "VPd3Au2", "space_group": "Cmmm", "share_of_atoms": 0.031, "formation_energy_eV_per_atom": -0.213, "structure_is_from": "Alexandria"}], "energy_above_that_mixture_meV_per_atom": -8}, "notes_on_the_results": {"notes": ["Another structure of this formula, one built by analogy with a form of ScPd₆Au₅, in space group Immm, is level with the crystal, and has nearly the same volume.", "Relaxing the crystal in its magnetic order failed or led to another order, so its structure is not its own minimum."]}, "run_times": {"relaxation_and_ground_state": ["The learned potential PET-OMat, first guess at the structure, which DFT may not use (12 atoms): 12 s on 4 vCPUs (AMD EPYC).", "r²SCAN single point, 4 runs (12 atoms): from 14 s (162 k-points, light settings) to 50 s (48 k-points, spin-polarised) on 4 vCPUs, summing to 2.0 min.", "r²SCAN single point, 7 runs (spin-polarised): from 19 s (24 atoms, 81 k-points, light settings) to 2.6 min (24 atoms, 288 k-points) on 16 vCPUs, summing to 6.4 min.", "r²SCAN relaxation, 2 runs (spin-polarised, 5 steps): 39 s (12 atoms, 216 k-points) and 2.5 min (24 atoms, 135 k-points) on 16 vCPUs (Intel Xeon).", "r²SCAN relaxation (24 atoms, 135 k-points, spin-polarised, 6 steps): 30 min on 32 vCPUs (Intel Xeon).", "r²SCAN single point, 2 runs (24 atoms, 288 k-points, spin-polarised): 12 min each on 32 vCPUs (Intel Xeon).", "r²SCAN single point with band energies (24 atoms, 288 k-points, bands at 119 k-points, spin-polarised): 3.1 min on 16 vCPUs (Intel Xeon).", "r²SCAN single point with density of states (24 atoms, 48 k-points, 384-point k-mesh for the density of states, spin-polarised): 1.7 min on 16 vCPUs (Intel Xeon).", "r²SCAN+SOC single point with density of states (24 atoms, 48 k-points, 384-point k-mesh for the density of states): 5.4 min on 16 vCPUs (Intel Xeon).", "Together these used 34 vCPU-hours."]}}